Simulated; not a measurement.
{"formula": "Pr6Fe13Au", "space_group": "I4/mcm", "property": "Mössbauer parameters", "of": {"nucleus": "197Au"}, "method": {"name": "r²SCAN", "program": "our DFT code", "known_error": "Those of linear gold(I) were 11 to 38% too small, and those of square-planar gold(III) up to 1.9 mm/s off, most of all where the measured one is near zero. These runs use our DFT code's usual PAW data, as the ground state did."}, "notes": ["The hyperfine field rests on the calculated magnetic order, leaves out its orbital and dipolar parts, which can be as large, and isn't given as a value. It has hardly been tested at this nucleus, and may be several times off.", "Spin–orbit coupling is left out, which can move the gradients at and beside Au. In our tests it moved some heavy elements' by next to nothing, and Bi's in Bi₂Se₃ by over half.", "The gradients are those of the magnetic state, whose order, uneven filling of the orbitals or slight distortion can give a site a gradient or an asymmetry that the structure's symmetry forbids.", "The line was fitted to shifts from −1.47 to +2.45 mm/s, so one outside that range may be further off.", "The remaining notes are on the crystal's structure and ground state.", "Pr is calculated as trivalent, with its 4f electrons held in the core, so their moment and levels are left out. Its PAW file is pslibrary's, regenerated with an added f projector that was set by agreement with VASP.", "r²SCAN puts the magnetic metals Cr, Fe and Co too low in energy beside many of their compounds, so one that has been made can seem unstable, most of all where that element is among its competing phases.", "r²SCAN can give a metal moments that are too large, or that the real one lacks, and can choose the wrong order."], "caution": "The crystal's structure or ground state is in some doubt; see the notes after the results.", "values": {"sites": {"Au": {"isomer_shift_mm_per_s": null, "quadrupole_splitting_mm_per_s": 2.55, "Vzz_1e21_V_per_m2": 24.0, "asymmetry": 0, "Vzz_axis": "along c (towards a neighbouring Pr)", "contact_hyperfine_field_T": null}}}, "structure": {"cell": {"a": 8.142, "c": 23.02}, "sites": [["Pr", "8f", 0, 0, 0.1117], ["Pr", "16l", 0.1613, 0.6613, 0.19], ["Fe", "4d", 0, 0.5, 0], ["Fe", "16k", 0.0678, 0.207, 0], ["Fe", "16l", 0.115, 0.615, 0.4067], ["Fe", "16l", 0.1774, 0.6774, 0.0589], ["Au", "4a", 0, 0, 0.25]], "relaxed_in": "r²SCAN", "starting_structure": "a calculated one from the Materials Project"}, "ground_state": {"method": "r²SCAN", "program": "our DFT code", "energy_above_hull_meV_per_atom": 38, "magnetic_order_without_4f_moments": "antiferromagnetic", "kind_of_order_is_decided_in_this_method": false}, "notes_on_the_results": {"notes": ["The parameters are for atoms at rest. Velocities are for the γ ray of 77.3 keV. The splitting has the sign of eQVzz, for the ground level's tabulated quadrupole moment Q of +547 mb (Stone, IAEA, INDC(NDS)-0833, 2021).", "At Au the isomer shift comes out as +6.13 mm/s.", "At Au the calculation gives a contact hyperfine field of zero.", "By Löwdin's projections in our DFT code, Au's d orbitals hold 9.61 electrons, and dxy + dx²−y² − (dxz + dyz)/2 − dz² is +0.01, with z along the axis of Vzz. These counts move charge from anions to cations, so they compare only between sites with like neighbours, and to about 0.03 electron. A positive imbalance makes Vzz more positive, but uneven p orbitals, which aren't counted, often outweigh it.", "The isomer shift is against a source in Pt, from the density at the nucleus by a straight line that is fitted to the measured shifts of 12 sites. It misses those by nearly a fifth of their range, so the shift isn't given as a value. Any hyperfine field from the 4f moments of Pr is left out.", "The remaining notes are on the crystal's structure and ground state.", "The magnetic order is undecided, since the lowest states are too close to rank with confidence."]}, "run_times": {"this_property": ["Our DFT code, r²SCAN single point with electric field gradients (80 atoms, 100 k-points, spin-polarised): 57 min on 16 vCPUs (Intel Xeon).", "Our DFT code, r²SCAN single point with electric field gradients on a coarser k-mesh as a check (80 atoms, 36 k-points, spin-polarised): 5.0 min on 16 vCPUs (Intel Xeon).", "Our DFT code, r²SCAN single point (80 atoms, 72 k-points, spin-polarised): 77 min on 16 vCPUs (Intel Xeon).", "Together these used 37 vCPU-hours."]}}